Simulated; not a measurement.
{"formula": "MgAl2O4", "space_group": "Fd-3m", "property": "the electronic and static permittivities, Born charges and optical vibrations at Γ", "method": {"name": "the dielectric response, starting from the crystal as relaxed in r²SCAN", "program": "our DFT code", "run_in": "r²SCAN", "as_run": ["Our DFT code calculated the response to a field and the vibrations at Γ by perturbation theory in r²SCAN, for the relaxed crystal."], "by_quantity": ["birefringence: r²SCAN, of the electrons alone, at long wavelengths; in size", "refractive index: r²SCAN, of the electrons alone, at long wavelengths"], "in_general": "Perturbation theory gives the electronic permittivity and, except in most magnets, the Born charges. Where it can't take the ground state's functional, another stands in. Harmonic vibrations give the ions' part. Against measurements, r²SCAN's electronic permittivity was typically 5% off (HSE06's 2%), at worst 31% high or 66% low, and the top frequency 3%. Across 120 crystals, r²SCAN's static permittivity was typically 4% off below 20, and 21% above. Our DFT code gives the electrons' response and force constants. A repeat uses VASP. Our own scripts take slopes where runs give only forces or Berry phases, impose symmetry and sum rules, find the modes, and apply Gonze and Lee's formulas."}, "notes": ["Our DFT code calculated the response to a field and the vibrations at Γ by perturbation theory in r²SCAN, for the relaxed crystal."], "values": {"electronic_permittivity": 2.9, "static_permittivity": 7.9, "refractive_index": 1.704, "birefringence": 0, "lowest_optical_vibration_at_Γ_in_cm⁻¹": 266, "highest_vibration_at_Γ_without_the_longitudinal_shift_in_cm⁻¹": 769, "highest_vibration_at_Γ_with_the_longitudinal_shift_in_cm⁻¹": 855}, "structure": {"origin_choice": 2, "cell": {"a": 8.084}, "sites": [["Mg", "8a", 0.125, 0.125, 0.125], ["Al", "16d", 0.5, 0.5, 0.5], ["O", "32e", 0.2636, 0.2636, 0.2636]], "relaxed_in": "r²SCAN", "starting_structure": "a measured one from the Crystallography Open Database"}, "notes_on_the_results": {"notes": ["Electronic permittivity ε∞, with the ions held: 2.90. Well below the gap and above the vibrations, the mean gives a refractive index of 1.704.", "Born charges in e, as means over directions: Mg +2.03, Al +2.80 (principal values +2.52, +2.52 and +3.35), O −1.91.", "Static permittivity, with the ions free and the cell held: 7.93. Of the 5.03 that the ions add to the mean, 4.14 comes from the vibration at 477 cm⁻¹ (kinetic energy 52% Al and 43% O) and 0.58 from that at 675 cm⁻¹ (61% O and 37% Al). The lowest vibration that adds 0.1 or more is at 310 cm⁻¹ (51% Mg, 27% Al and 22% O), and adds 0.28. The polar vibrations' mean frequency, weighted by what each adds and taken over inverse squares, is 473 cm⁻¹.", "Optical vibrations at Γ, without the longitudinal shift, in cm⁻¹: 266 (×3), 310* (×3), 315 (×3), 345 (×3), 395 (×2), 409 (×2), 459 (×3), 477* (×3), 560 (×3), 583* (×3), 604 (×2), 662, 671 (×3), 675* (×3), 754, 769. Those marked * are infrared-active. The lowest one's kinetic energy is 80% Al and 20% O, and the highest one's 100% O. With the field that a long polar wave brings, the highest frequency in any direction is 855 cm⁻¹, and that vibration's kinetic energy is 56% O and 36% Al."]}, "run_times": {"this_calculation": ["Our DFT code, r²SCAN DFPT Γ-point phonons, permittivity and Born charges with their ground state (14 atoms, 4×4×4 k-mesh, 4×4×4 k-mesh for the field's response in a reduced basis, 8×8×8 k-mesh for the sum of the electric susceptibility): 1.9 min on 4 vCPUs (Intel Xeon)."]}}